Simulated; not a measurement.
{"formula": "Ti5Fe4Pt", "space_group": "P4/mmm", "property": "magnetocrystalline anisotropy and orbital moments", "method": {"name": "r²SCAN with spin–orbit coupling, in the projected form, by second variation, summed by tetrahedra", "program": "dft", "known_error": "On 20 ferromagnetic metals in our tests, given their measured structures and orders, it had the measured easy direction for 16 and the anisotropy constant within a factor of two for 10, but another order can reverse its sign. r²SCAN has no unique form for spins that can tilt. On 60 random magnets with small cells, in the DFT code but with smearing, older PAW data and coarser k-meshes, the spin–orbit part in its multicollinear form, which we trust less, differed from the projected form's by a median of 21%, and had the other sign for 6. In the projected form, second variation came within 10% of self-consistent runs for 56 of the 58 of those that had both."}, "notes": ["With so heavy an element, second variation can be a third off a self-consistent result.", "The anisotropy is for 0 K, and includes the dipolar energy. We haven't tested the orbital moments against measurements.", "An element's sites are numbered as they come in the structure.", "The remaining notes are on the crystal's structure and ground state.", "r²SCAN puts the magnetic metals Cr, Fe and Co too low in energy beside many of their compounds, so one that has been made can seem unstable, most of all where that element is among its competing phases.", "r²SCAN can give a metal moments that are too large, or that the real one lacks, and can choose the wrong order."], "caution": "The crystal's structure or ground state is in some doubt; see the notes after the results.", "structure": {"cell": {"a": 3.032, "c": 15.175}, "sites": [["Ti", "1a", 0, 0, 0], ["Ti", "2g", 0, 0, 0.1961], ["Ti", "2g", 0, 0, 0.3889], ["Fe", "2h", 0.5, 0.5, 0.0989], ["Fe", "2h", 0.5, 0.5, 0.2986], ["Pt", "1d", 0.5, 0.5, 0.5]], "relaxed_in": "r²SCAN", "starting_structure": "a calculated one from the Alexandria database"}, "values": {"anisotropy_constant_MJ_per_m3": 0.37, "anisotropy_energy_meV_per_magnetic_atom": 0.081, "easy_axis": "c", "direction_is_clear_of_the_k_point_error": true, "spin_magnetisation_T": 0.18, "orbital_moments_μB": {"spins along c": {"Ti1": -0.021, "Ti2": -0.018, "Ti3": 0.0, "Fe1": 0.044, "Fe2": 0.032, "Pt": 0.012}, "spins along a": {"Ti1": -0.022, "Ti2": -0.02, "Ti3": -0.017, "Fe1": 0.046, "Fe2": 0.028, "Pt": 0.024}}}, "ground_state": {"method": "r²SCAN", "program": "dft", "energy_above_hull_meV_per_atom": 42, "magnetic_order": "ferrimagnetic", "kind_of_order_is_decided_in_this_method": false}, "notes_on_the_results": {"notes": ["Spin–orbit coupling is added to the collinear state by second variation. In r²SCAN the spin moments within atomic spheres are Ti1 −0.91, Ti2 −0.82, Ti3 −0.49, Fe1 1.92, Fe2 1.83, Pt 0.03 μB. The magnetic atoms are taken to be those of Fe1 and Fe2.", "The easy axis is c. Spins at right angles to it, along a, cost 0.081 meV per magnetic atom more, so K = 0.373 MJ/m³, to within about 0.059 from the k-points and how they are summed.", "In meV per magnetic atom, the energy along a less that along c is made of +0.064 from spin–orbit coupling in second variation with smearing, +0.019 from removing the smearing and −0.002 from the dipolar fields between the atoms (without a sample's shape). Half the change in each element's spin–orbit energy is Ti −0.025, Fe +0.006, Pt +0.056. That splits what two elements cause together equally between them, and would add up to the first part if second order were exact. Here the shares add up to +0.037, which is far from it, so they are at best a rough guide to which element causes the anisotropy.", "Orbital moments are means over a site's atoms, projected on orthogonalised (Löwdin) atomic orbitals, in second variation, and positive where parallel to the atom's spin.", "The anisotropy field 2|K|/M would be 5.3 T and the hardness 3.85, but no field, magnetic hardness or energy product is given as a value where μ₀M is under 0.2 T.", "The dipolar part is summed over the spin density of the run without spin–orbit coupling. It leaves out each atom's field on itself, taking an atom to be all the points that lie nearest to it.", "In its projected form, r²SCAN sees the spin density only along the direction that is being tested, so a tilt of the spins away from that direction has no exchange field.", "The finest k-mesh has 7,776 points. The directions' energies are summed on it by tetrahedra, which have no smearing but converge more slowly with the k-mesh. The density, the spin and orbital moments and the elements' shares have a Gaussian smearing of 0.1 eV. The PAW data and the cutoff, of 627 eV, are the defaults of the DFT code.", "The remaining notes are on the crystal's structure and ground state.", "The magnetic order is undecided, since the lowest states are too close to rank with confidence."]}, "run_times": {"this_property": ["r²SCAN single point (10 atoms, 288 k-points, spin-polarised): 25 s on 4 vCPUs (Intel Xeon).", "NumPy and SciPy, dipolar sum over the spin density: 5 s on 4 vCPUs (Intel Xeon).", "r²SCAN single point with force-theorem magnetic anisotropy, continued from the converged state, 2 runs (10 atoms, 288 k-points, spin-polarised): 4.1 min (2,304-point k-mesh for the non-self-consistent bands) and 7.8 min (7,776-point k-mesh for the non-self-consistent bands) on 4 vCPUs (Intel Xeon).", "Together these used 50 vCPU-minutes."]}}